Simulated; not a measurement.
{"formula": "Y13Mg2", "space_group": "P-1", "property": "magnetic ground state among collinear orders", "method": {"name": "r²SCAN", "program": "dft", "known_error": "On metals with no moment on V to Ni or in an f shell in our tests, it told rightly whether a magnet has a net moment or is an antiferromagnet in 4 of 7, gave moments to 7 of 18 that have no magnetic order, and made weak magnets' moments several times too large. Its competing phases and elements may have used any of our builds. Put on one zero, their energies agreed within 0.13 meV per atom in nine of ten, but about one magnetic run in fifty ended in another state."}, "notes": ["The moments are spins alone, and a site's is that within a sphere whose radius is about 0.4 of its atom's shortest bond.", "A label such as Y2 counts that element's sites, in the structure's order.", "r²SCAN can give a metal moments that are too large, or that the real one lacks, and can choose the wrong order."], "caution": "Some of these results are doubtful; see the notes after them.", "structure": {"cell": {"a": 6.752, "b": 8.717, "c": 9.134, "alpha": 65.23, "beta": 80.47, "gamma": 82.88}, "sites": [["Y", "1a", 0, 0, 0], ["Y", "2i", 0.13, 0.4748, 0.7469], ["Y", "2i", 0.1895, 0.2304, 0.1589], ["Y", "2i", 0.2517, 0.9428, 0.5756], ["Y", "2i", 0.3084, 0.6643, 0.9731], ["Y", "2i", 0.3654, 0.414, 0.3928], ["Y", "2i", 0.4934, 0.1371, 0.7945], ["Mg", "2i", 0.059, 0.7589, 0.3844]], "relaxed_in": "r²SCAN", "starting_structure": "a calculated one from the Alexandria database"}, "values": {"magnetic_order": "antiferromagnetic", "kind_of_order_is_decided_in_this_method": true, "net_moment_μB_per_formula_unit": 0.0, "site_moments_μB": {"Y2": [0.04, -0.04], "Y3": [0.37, -0.37], "Y4": [0.12, -0.12], "Y5": [0.37, -0.37], "Y6": [0.15, -0.15], "Y7": [0.05, -0.05]}, "list_of_orders": [{"order": "spins opposed in all of the Y3–Y5 pairs at 3.43 Å and all of the Y3–Y6 pairs at 3.61 Å", "energy_meV_per_magnetic_atom": -8.7}, {"order": "spins opposed in all of the Y2–Y7 pairs at 3.56 Å and all of the Y7–Y7 pairs at 3.56 Å", "energy_meV_per_magnetic_atom": -8.7}, {"order": "spins opposed in all of the Y2–Y7 pairs at 3.56 Å, all of the Y7–Y7 pairs at 3.56 Å and all of the Y5–Y7 pairs at 3.72 Å", "energy_meV_per_magnetic_atom": -8.7}, {"order": "the ground state's order (spins opposed in all of the Y3–Y5 pairs at 3.43 Å)", "energy_meV_per_magnetic_atom": -2.5}, {"order": "parallel spins", "energy_meV_per_magnetic_atom": 0}, {"order": "spins opposed in all of the Y1–Y3 pairs at 3.32 Å", "energy_meV_per_magnetic_atom": 5.7}]}, "ground_state": {"method": "r²SCAN", "program": "dft", "energy_above_hull_meV_per_atom": 56}, "notes_on_the_results": {"notes": ["By their coarse meshes of k-points, the list's energies can be several meV off.", "Spins are opposed in all of the Y3–Y5 pairs at 3.50 Å and in all of the Y5–Y5 pairs at 3.54 Å. The spins form (−1 1 2) layers 1.2 to 2.3 Å apart, two up and two down.", "This is the lowest state found from 33 collinear starts. The list's distances and energies, per magnetic atom, are from rougher runs with fewer k-points, on the structure relaxed from parallel spins. With the two compared states relaxed and with the full k-points, this state lies 17.7 meV per magnetic atom below parallel spins. The order that is lowest in the list has no final run to set against this one, so the pattern of the opposed spins is in doubt. The list leaves out further states, from −5.2 up. The atoms that count as magnetic here are 31% of the Y.", "This order ends lower than in the list, after a relaxation that strains the crystal by up to 1.4% and shifts atoms by up to 0.10 Å."]}}